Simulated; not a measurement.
{"formula": "Li2Ta3N5", "space_group": "C2/m", "property": "core-level shift in X-ray photoemission", "of": {"line": "Ta 4f", "reference": "tantalum, in space group 229"}, "method": {"name": "r²SCAN without spin–orbit coupling, with a core electron lifted to the Fermi level on one atom in a supercell of 60 atoms, and the valence electrons relaxed (ΔSCF). Our own script subtracts the reference crystal's result", "program": "VASP 6.6.1", "known_error": "In our tests on 43 lines of metals it missed the measured shifts by 0.3 eV on average, and Pd's and Pt's in intermetallics were about 0.6 too high."}, "notes": ["The sites of Ta are numbered as the structure lists them, and a value without a site is the mean over its atoms.", "A positive shift is a higher binding energy than the reference's. The initial-state part is from the level's depth in the ground state, and the screening part is positive where the hole is screened less well than in the reference. Satellites, vibrations and surfaces are left out.", "The level's depth is from the crystal's own cell, and the screening part from two runs of the supercell with the same settings, with the hole and without. There the hole's atom is a species of its own, and the others may have softer PAW files.", "The reference was calculated at its measured structure."], "values": {"binding_energy_from_the_fermi_level_eV": 24.0, "binding_energy_shift_eV": 2.4, "initial_state_part_eV": 2.23, "screening_part_eV": 0.17, "binding_energy_from_the_fermi_level_by_site_eV": {"Ta1": 24.05, "Ta2": 23.81, "Ta3": 24.13}, "binding_energy_shift_by_site_eV": {"Ta1": 2.45, "Ta2": 2.21, "Ta3": 2.53}, "initial_state_part_by_site_eV": {"Ta1": 2.29, "Ta2": 2.12, "Ta3": 2.28}, "screening_part_by_site_eV": {"Ta1": 0.17, "Ta2": 0.09, "Ta3": 0.25}, "counted_from": "the Fermi level", "reference_counted_from": "the Fermi level"}, "structure": {"cell": {"a": 9.818, "b": 4.194, "c": 9.634, "beta": 91.06}, "sites": [["Li", "4i", 0.0429, 0, 0.3465], ["Li", "4i", 0.1481, 0, 0.0474], ["Ta", "4i", 0.263, 0, 0.755], ["Ta", "4i", 0.358, 0, 0.4528], ["Ta", "4i", 0.4451, 0, 0.144], ["N", "4i", 0.0693, 0, 0.8439], ["N", "4i", 0.1546, 0, 0.5492], ["N", "4i", 0.2501, 0, 0.2492], ["N", "4i", 0.3622, 0, 0.9461], ["N", "4i", 0.4539, 0, 0.6541]], "relaxed_in": "r²SCAN", "starting_structure": "a calculated one from the Materials Project"}, "ground_state": {"method": "r²SCAN", "program": "our DFT code", "energy_above_hull_meV_per_atom": 20, "magnetic_order": "none"}, "run_times": {"this_property": ["VASP, r²SCAN ground state with its core levels, 2 runs: 19 s (1 atom, 23×23×23 k-mesh) and 7.0 min (20 atoms, 432 k-points) on 16 vCPUs (AMD EPYC).", "VASP, r²SCAN ΔSCF core-level binding energy from a ground state and a core-hole run, 4 runs: from 5.0 min (27 atoms, 4×4×4 k-mesh) to 14 min (60 atoms, 45 k-points) on 16 vCPUs, summing to 40 min.", "Together these used 12 vCPU-hours.", "Its runs, timed or not, include those on its reference."]}}